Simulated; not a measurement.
{"formula": "Ba2Zn4GaSi3", "space_group": "P-4m2", "property": "optical response and colour of a metal", "method": {"name": "r²SCAN", "program": "dft", "known_error": "In our tests on 21 metals, its reflectance near 633 nm missed the measured one by 4 percentage points in the median, but by 19 to 28 in copper, TiN and AuAl₂, and in an earlier test by 38 in VN."}, "notes": ["The spectrum is that of independent particles, without local fields or spin–orbit coupling. The free electrons' damping isn't calculated, but taken as 0.1 eV. The transitions between bands are smeared by 0.1 eV, and their lifetimes, which would smooth peaks and dips, are left out.", "A reflectance is a flat surface's at normal incidence, and the colour is that of its mirror reflection in daylight. They and ε are means over polarisations. The film is free-standing and has that mean ε, and the sunlight is AM1.5G. The sphere is far smaller than the wavelength, and a value for a range is a mean over photon energy.", "The lowest plasmon is taken as the first energy at which ε₁ rises through zero with an ε₂ under 2, or under 5 if that zero is sharp. The strongest peak of energy loss can lie far higher. Over 8 eV ε₁ often grazes zero, so the plasmon can be many eV wide, and another zero could have counted. Its energy hasn't been tested against measurement."], "structure": {"cell": {"a": 4.416, "c": 10.658}, "sites": [["Ba", "2g", 0, 0.5, 0.2448], ["Zn", "1a", 0, 0, 0], ["Zn", "1b", 0.5, 0.5, 0], ["Zn", "2g", 0, 0.5, 0.6319], ["Ga", "1c", 0.5, 0.5, 0.5], ["Si", "1d", 0, 0, 0.5], ["Si", "2g", 0, 0.5, 0.8725]], "relaxed_in": "r²SCAN", "starting_structure": "a calculated one from the Alexandria database"}, "values": {"unscreened_plasma_energy_of_free_electrons_eV": 3.75, "least_unscreened_plasma_energy_over_polarisations_eV": 1.58, "polarisation_of_plasmon_and_onset": "across c", "lowest_plasmon_eV": 12.33, "interband_onset_eV": null, "reflectance_percent": {"450 nm": 55, "550 nm": 48, "633 nm": 46, "650 nm": 46}, "permittivity_at_633_nm": {"ε1": 8.8, "ε2": 17}, "interband_ε2": {"0.5 eV": 50, "0.75 eV": 29, "1 eV": 19, "1.25 eV": 15, "1.5 eV": 12, "2 eV": 17, "3 eV": 20, "5 eV": 7.2}, "colour_CIELAB": {"L*": 75, "a*": 1, "b*": -6, "C*": 6}, "sunlight_absorbed_by_an_opaque_piece_percent": 46, "daylight_through_a_10_nm_film_percent": 23, "width_of_hyperbolic_range_eV": 0.0, "absorption_of_a_small_sphere_in_water_um2_per_um3": {"400 to 700 nm": 11, "700 to 1350 nm": 7.2}, "mean_interband_ε2_from_800_to_2500_nm": 22}, "ground_state": {"method": "r²SCAN", "program": "dft", "energy_above_hull_meV_per_atom": 33, "magnetic_order": "none"}, "notes_on_the_results": {"notes": ["The free electrons' plasma energy is 3.75 eV (4.5 across c and 1.6 along c). The plasmon is given for light polarised across c, where the crystal conducts best. That polarisation's ε₁ first rises through zero at 1.55 eV, but with an ε₂ of 12 that is too damped to count as a plasmon. The lowest zero that is sharp, or has little loss, is the plasmon at 12.33 eV.", "Up to 8 eV, the mean ε₂ of the transitions between bands has a local peak of 24 at 2.6 eV. For light polarised across c, the ε₂ of the transitions between bands is already over 1 at 0.3 eV, the lowest energy that is looked at, so no onset is given. A clear window, in which it stays under 1 just above the plasmon, is looked for only where the plasmon lies under 5 eV.", "At 633 nm, depending on the polarisation, it reflects 44% across c and 49% along c, a contrast of 5 points.", "Between 0.5 and 5 eV, a small sphere of it in water absorbs with its most prominent peak at 1.51 eV, where its cross-section for each volume is 11 μm² per μm³ and ε is −1.3 + 12i for the polarisation that absorbs most. By 5 eV that cross-section has risen further, to 72. The sphere's plasmon needs ε₁ near −3.5 and a small ε₂.", "From 0.55 eV to 1.54 eV, ε₁ is negative for one polarisation and positive for another, and that is the widest of several such stretches. But to count as hyperbolic it has to be larger in size than ε₂ in both, and no such range is 0.05 eV wide. Within that stretch it comes nearest at 1.22 eV, where ε is −11 + 16i across c and 10 + 15i along c."]}, "run_times": {"this_property": ["r²SCAN single point with independent-particle optics (10 atoms, 294 k-points, 147-point k-mesh for the optics, 117 bands, k·p interpolation between the k-points): 67 s on 4 vCPUs (AMD EPYC)."]}}